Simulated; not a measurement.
{"formula": "Tb5Si3C", "space_group": "P6_3/mcm", "property": "orbital make-up of the electronic states", "method": {"name": "r²SCAN, with Löwdin's projections of the states", "program": "our DFT code", "known_error": "In our tests on 61 crystals, our DFT code and VASP agreed within 0.05 eV on a centre and 1 point on a share nine times in ten, but another choice of orbitals often changes a share by 10 to 60% of itself, and typically moves a centre by 0.1 eV, or by 0.3 for an early metal's d and 0.7 for a metal's p."}, "notes": ["Our DFT code projects the states on free atoms' orbitals, made orthogonal by Löwdin's method, and our own script averages over energy, so counts and shares are approximate.", "A shell's centre is the mean energy of the middle 80% of its filled states, over all its element's atoms, and its marks are the means around their 10% and 90% points. Its count includes its share of the bonds, so a formally empty shell has one too.", "Energies are from the Fermi level, and states are counted down to −17 eV. A shell may have gaps between its marks, so its centre is a mean and needn't be a level. Weight in a distant band can pull a mark far out, and the centre too.", "Densities of states are of both spins, and are converged to about 5%, except beside narrow peaks and in dips. Those at the Fermi level are averaged over about 0.1 eV, so beside a steep edge they take in its tail.", "The rest of the states lies in shells that aren't named, such as most elements' outer s, or in no orbital, as between the atoms. Most metals' empty p shells aren't projected on, so their neighbours' counts and shares take in part of that weight.", "The d shell of Tb is wide enough to take in part of the neighbours' states, so its weight in the filled states and at the Fermi level can be too high.", "The remaining notes are on the crystal's structure and ground state.", "Tb is calculated as trivalent, with its 4f electrons held in the core, so their moment and levels are left out. Its PAW file is pslibrary's, regenerated with an added f projector that was set by agreement with VASP."], "structure": {"cell": {"a": 8.475, "c": 6.494}, "sites": [["Tb", "4d", "1/3", "2/3", 0], ["Tb", "6g", 0.2219, 0, 0.25], ["Si", "6g", 0.589, 0, 0.25], ["C", "2b", 0, 0, 0]], "relaxed_in": "r²SCAN", "starting_structure": "a calculated one from the Materials Project"}, "values": {"filled_shells": {"Tb 5d": {"electrons_per_atom": 2.0, "centre_eV": null, "lower_mark_eV": null, "upper_mark_eV": -0.4}, "Si 3p": {"electrons_per_atom": 3.1, "centre_eV": -1.68, "lower_mark_eV": -3.2, "upper_mark_eV": -0.5}, "C 2p": {"electrons_per_atom": 3.2, "centre_eV": -1.62, "lower_mark_eV": -2.9, "upper_mark_eV": -0.5}}, "states_at_the_fermi_level_per_eV_per_atom": 0.76, "mean_states_per_eV_per_atom_in_ranges_from_the_fermi_level": {"−1.5 to 0 eV": 0.74, "−0.3 to 0 eV": 0.71, "0 to 0.3 eV": 0.39, "0 to 1.5 eV": 0.46}, "shares_at_the_fermi_level_percent": {"Tb 5d": 53, "Si 3p": 31, "C 2p": 12, "the rest": 4}, "states_at_the_fermi_level_per_eV_per_atom_of_its_element": {"Tb 5d": 0.72, "Si 3p": 0.7, "C 2p": 0.82}}, "ground_state": {"method": "r²SCAN", "program": "our DFT code", "energy_above_hull_meV_per_atom": 51, "magnetic_order_without_4f_moments": "none"}, "notes_on_the_results": {"notes": ["Part of Tb 5d lies far down, among the s bands, which pull its lower mark down to −6.9 eV, and can pull its centre too, which comes out at −2.16 eV, so neither is given as a value.", "Within 1.5 eV of the Fermi level the density of states, per eV and atom and averaged over about 0.1 eV, is highest (1.12) at the lower end of that range. Within 1.5 eV of the Fermi level it is lowest (0.18) at +0.25 eV."]}, "run_times": {"this_property": ["Our DFT code, r²SCAN single point with density of states (18 atoms, 150 k-points, 810-point k-mesh for the density of states): 32 s on 16 vCPUs (AMD EPYC)."]}}